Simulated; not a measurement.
{"formula": "Bi4MnS7", "space_group": "C2/m", "property": "band gap", "method": {"name": "HSE06, without phonons or spin–orbit coupling", "program": "dft", "known_error": "In our tests on 44 magnetic insulators of 3d metals, HSE06 missed the measured gap, mostly an edge of absorption, by 0.7 eV on average, and was usually too wide."}, "notes": ["Whether the gap is direct is judged in the zone of the magnetic cell, which is twice as large as the crystal's primitive cell and folds its bands.", "Spin–orbit coupling, which is left out, may narrow or close this gap.", "In our tests on 266 insulators with bismuth, it took 0.45 eV off the gap in the median, and up to 1.7.", "HSE06 with spin–orbit coupling isn't set up here for magnets.", "The remaining notes are on the crystal's structure and ground state.", "A non-collinear magnetic order, of which none was calculated, may be lower.", "The ground state's two gaps alone don't show whether spin–orbit coupling has inverted the bands.", "r²SCAN can choose the wrong magnetic order, or give one to a crystal that really has none."], "structure": {"cell": {"a": 12.922, "b": 3.978, "c": 11.991, "beta": 104.76}, "sites": [["Bi", "4i", 0.1204, 0, 0.4257], ["Bi", "4i", 0.3198, 0, 0.1595], ["Mn", "2a", 0, 0, 0], ["S", "2d", 0, 0.5, 0.5], ["S", "4i", 0.0317, 0, 0.8051], ["S", "4i", 0.2566, 0, 0.6403], ["S", "4i", 0.3516, 0, 0.9524]], "relaxed_in": "r²SCAN", "starting_structure": "a measured one from the Crystallography Open Database"}, "values": {"band_gap_eV": 1.61, "gap_type": "indirect", "least_direct_gap_eV": 1.74, "band_gap_with_spin_orbit_eV": null}, "ground_state": {"method": "r²SCAN", "program": "dft", "energy_above_hull_meV_per_atom": 7, "band_gap_eV": 1.08, "band_gap_with_spin_orbit_eV": 0.39, "magnetic_order": "antiferromagnetic"}, "run_times": {"this_property": ["HSE06 single point with band energies (24 atoms, 18 k-points, bands at 2 k-points, spin-polarised): 6.1 min on 32 vCPUs (Intel Xeon)."]}}